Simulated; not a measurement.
{"formula": "YPd9In2", "space_group": "P4/mmm", "property": "Bader charges", "method": {"name": "r²SCAN, with Bader's analysis of the density", "program": "our DFT code", "known_error": "In our tests on over 100 crystals, our DFT code's and VASP's mean charges of an element differed by 0.01 e in the median, and by about 0.3 e at most, in perchlorates, where our DFT code's match a calculation with all the electrons."}, "notes": ["Sites are numbered by element in the order of the structure's list, and are given only where an element's atoms differ by 0.05 e or more.", "A Bader charge is not an oxidation state: in a salt it's usually smaller, and in an alloy it also counts how the atoms share the space.", "Our own script averages the atoms' charges, and gives any maximum of the density on a bond between two like atoms of a non-metal or metalloid to those atoms.", "Electrons between the atoms, as in an electride, count as an atom's unless the density has a maximum there."], "structure": {"cell": {"a": 4.042, "c": 12.046}, "sites": [["Y", "1a", 0, 0, 0], ["Pd", "1c", 0.5, 0.5, 0], ["Pd", "2e", 0, 0.5, 0.5], ["Pd", "2h", 0.5, 0.5, 0.3347], ["Pd", "4i", 0, 0.5, 0.1734], ["In", "2g", 0, 0, 0.338]], "relaxed_in": "r²SCAN", "starting_structure": "a calculated one from the Alexandria database"}, "values": {"mean_charges_e": {"Y": 1.73, "Pd": -0.38, "In": 0.84}, "charges_of_unlike_sites_e": {"Pd1": -0.58, "Pd2": -0.29, "Pd3": -0.27, "Pd4": -0.43}, "mean_basin_volumes_Å3": {"Y": 13.1, "Pd": 17.1, "In": 14.7}}, "ground_state": {"method": "r²SCAN", "program": "our DFT code", "energy_above_hull_meV_per_atom": 20, "magnetic_order": "none"}, "run_times": {"this_property": ["Our DFT code, r²SCAN single point with Bader charges (12 atoms, 432 k-points): 32 s on 4 vCPUs (AMD EPYC)."]}}